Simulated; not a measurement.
{"formula": "BaBi2Ga2O7", "space_group": "C2", "property": "spontaneous polarisation and its reversal", "method": {"name": "r²SCAN, by the Berry phase along a path from a relaxed non-polar structure, at 0 K", "program": "The DFT code, with our own scripts for that structure, the path, the branch and the barrier", "known_error": "In our tests on 22 ferroelectric phases, the polarisation at 0 K was typically 28% from the one measured at finite temperature and usually too high, by half or more in all five with barriers under 5 meV per atom. At worst it was 6.6 times the measured one in SrBi₂Ta₂O₉ and 3.5 times in Sn₂P₂S₆, or 1.9 and 2.3 times other published values, which we took up only after seeing those misses. No measurement tests the barrier or the field."}, "notes": ["The polarisation by this route is the change from the reference, a non-polar structure halfway to the reversed crystal, on the one branch that the Berry phase follows over 7 points of a path from there to the crystal, which are interpolated and not relaxed. It is the charge that this route carries, and one that moves other atoms, or turns whole molecules, can give another size or the opposite sign.", "The reference was relaxed with its symmetry held, and is given with its own axes, origin and order of sites.", "The reference is the top of the path. Another route could be easier.", "The ideal field comes from the path's steepest slope of the energy against the polarisation, with the whole crystal turning over at once. Real crystals switch at far lower fields, by moving the walls between domains, if they don't break down first.", "Of five far references that were found, DFT was given only the two that a learned potential, PET-OMat, chose after relaxing each itself. No value here is the potential's.", "References were sought only in the crystal's primitive cell. An antipolar order that needs a larger cell wasn't tried, and could lie far lower, even below the crystal.", "Where a cation has a lone pair, as Pb, Bi and Sn can, r²SCAN can greatly overstate the polar distortion, as it did in PbTiO₃ and Sn₂P₂S₆.", "The values leave out spin–orbit coupling.", "The remaining notes are on the crystal's structure and ground state.", "With spin–orbit coupling a gap in r²SCAN is usually too narrow, so it needn't be nearer the real one than the gap without."], "caution": "Some of these results are doubtful; see the notes after them.", "values": {"spontaneous_polarisation_μC_per_cm2": null, "switching_barrier_upper_bound_meV_per_atom": 77.7, "polar_well_depth_upper_bound_meV_per_atom": 77.7, "ideal_switching_field_upper_bound_MV_per_cm": 122, "polarisation_by_this_route_μC_per_cm2": 8.2, "its_components_along_the_axes_μC_per_cm2": {"b": -8.2}, "quanta_between_branches_μC_per_cm2": {"b": 40.8}, "shifts_along_the_polarisation_Å": {"Ba": 0.02, "Bi": 0.19, "Ga": -0.01, "O1": -0.62, "O2": 0.39, "O3": -0.51, "O4": 0.43}, "reference_band_gap_eV": 3.69, "reference_energy_above_the_crystal_meV_per_atom": 77.7, "reference_structure": {"space_group": "C2/m", "cell": {"a": 10.148, "b": 5.785, "c": 8.396, "beta": 104.74}, "sites": [["Ba", "2a", 0, 0, 0], ["Bi", "4i", 0.2016, 0, 0.6624], ["Ga", "4i", 0.4569, 0, 0.2774], ["O", "2d", 0, 0.5, 0.5], ["O", "4i", 0.3954, 0, 0.8124], ["O", "8j", 0.1378, 0.2396, 0.8065]]}}, "structure": {"cell": {"a": 9.858, "b": 5.453, "c": 8.574, "beta": 111.51}, "sites": [["Ba", "2a", 0, 0, 0], ["Bi", "4c", 0.2115, 0.9691, 0.6447], ["Ga", "4c", 0.0586, 0.5046, 0.719], ["O", "2b", 0, 0.6159, 0.5], ["O", "4c", 0.0827, 0.1714, 0.7436], ["O", "4c", 0.0816, 0.5966, 0.198], ["O", "4c", 0.2275, 0.6848, 0.8127]], "relaxed_in": "r²SCAN", "starting_structure": "a calculated one from the Alexandria database"}, "ground_state": {"method": "r²SCAN", "program": "dft", "energy_above_hull_meV_per_atom": 41, "magnetic_order": "none"}, "notes_on_the_results": {"notes": ["The polarisation is given as this route's and not as the crystal's, since the route carries so little charge for its barrier that a field is unlikely to drive it.", "The shifts of the crystal's sites run from the reference to the crystal, and are measured from the mean of the O atoms. The largest shift in any direction is 0.97 Å, of O.", "The path has a gap at every point that was calculated.", "Another reference, in space group C2/m, lies 90.2 meV per atom above the crystal. Its unrelaxed path's barrier is 101 meV per atom. By that route the polarisation would be 89.6 μC/cm² along −b, since other atoms end in other places, and so more or less charge is carried across the crystal.", "The search went on to far references, which take a large shear, or a shift of over 1.2 Å for some atom or 0.56 Å as a root mean square. Their paths' values are printed only for comparison, since a real crystal may well not switch by so long a route.", "A far one, in space group C222, lies 426 meV per atom above the crystal. Its unrelaxed path's barrier is 426 meV per atom, and it carries 28.5 μC/cm².", "A far one, in space group Immm, lies 549 meV per atom above the crystal. Its unrelaxed path's barrier is 549 meV per atom, and it carries 89.6 μC/cm².", "The remaining notes are on the crystal's structure and ground state.", "Without spin–orbit coupling, a wide gap in r²SCAN of an oxide of Bi is typically within about 10% of the measured edge of absorption."]}, "run_times": {"this_property": ["r²SCAN relaxation, 7 runs (12 atoms): from 12 s (48 k-points, 2 steps) to 30 s (48 k-points, 11 steps) on 4 vCPUs (AMD EPYC), summing to 2.4 min.", "r²SCAN relaxation (12 atoms, 48 k-points, 2 steps): 7 s on 16 vCPUs (AMD EPYC).", "r²SCAN single point, 4 runs (12 atoms): from 18 s (160 k-points) to 23 s (192 k-points) on 4 vCPUs (AMD EPYC), summing to 87 s.", "r²SCAN single point with band energies, 3 runs (12 atoms): from 9 s (48 k-points, bands at 86 k-points) to 17 s (108 k-points, bands at 140 k-points) on 16 vCPUs (AMD EPYC), summing to 36 s.", "r²SCAN single point with band energies, 6 runs (12 atoms): from 11 s (48 k-points, bands at 5 k-points) to 24 s (108 k-points, bands at 27 k-points) on 4 vCPUs (AMD EPYC), summing to 1.8 min.", "r²SCAN single point with Berry-phase polarisation, 21 runs (12 atoms): from 13 s (75 k-points) to 30 s (324 k-points) on 4 vCPUs (AMD EPYC), summing to 7.0 min.", "r²SCAN single point with Berry-phase polarisation, 20 runs (12 atoms): from 13 s to 18 s (both of those: 256 k-points) on 16 vCPUs (AMD EPYC), summing to 5.1 min.", "The learned potential PET-OMat, screening of polarisation-switching paths (12 atoms, 5 paths): 30 s on 4 vCPUs (AMD EPYC).", "Together these used 2.4 vCPU-hours."]}}